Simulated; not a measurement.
{"film": "amorphous MgSiO₃", "guest": "Ir", "method": "Plane-wave PAW DFT in our DFT code, at Γ, in fixed periodic cells with one added atom of the guest. Many starts were proposed by a learned potential, and r²SCAN found every structure here, with a cutoff of 330 eV, coarse grids and a held total spin. Energies are single points at those structures, with a free spin and the program's search for lower electronic states, in r²SCAN, r²SCAN+rVV10 and PBEsol at 570 eV, and in HSE06 and DD-PBE0 at 510 eV. (The cutoffs are smooth, and the program's warnings quote their upper ends, 10% higher.) Another method may prefer another site, spin or path than r²SCAN's. DD-PBE0 is PBE0 with 1/ε∞ of exact exchange, here 0.4. A full shell with a wide gap was tested for a magnetic state only in r²SCAN. There is no spin–orbit coupling, and no thermal or zero-point term. A cell's highest filled and lowest empty Kohn–Sham levels are given where they lie at the guest, shifted for its images, which can put them outside the gap.", "cells": "The film is modelled by 5 periodic cells, with no surface, which were chosen from 8 for a low energy and a wide gap. They were quenched from the melt, with springs to keep hot anions from pairing: 5 by the learned potential NEP89, under 1 GPa, at a median of about 9 K/ps. The learned potential PET-MAD-S 1.6 then annealed each briefly and kept whichever of 210 or more local disturbances lowered it, and r²SCAN+rVV10 relaxed it to zero stress. This record uses 2 of them.", "check_against_measurements": "We found no measured energy of solution or charge level to check these against. Ten ions' bonds in silica, two silicate glasses and As₂Se₃ were a mean of 3.7% from those in X-ray absorption, and mostly too long, which missed our mark of 3%. The measured ions have compensating charges nearby, which these lack, and six are in a glass of another composition.", "known_errors": "Cells scatter by a median 0.14 eV, and in 10 trials another seed's first search moved the stablest energy by a mean of 0.15 eV (each about 6% of a typical one), and at worst by 0.65 eV. In cells four times as large, 9 energies at charge +1 moved by a mean of 0.02 eV (about 1%), 16 at +2 by 0.10 eV (2%), and 10 at higher charges by 0.25 eV (5%), and at worst by 0.53 eV. About a tenth of charged sites have a potential that is centred away from the guest, and can be further off. VASP's r²SCAN, at the same structures, differed from 21 energies of solution by a mean of 0.04 eV (1.5%). A search twice as hard found a site over 0.1 eV lower for 16 of 81 charges, and ended that much higher for 3. Real films have rarer and deeper sites, and other defects, than a few small cells do, and their density may differ.", "film_alone": {"atoms_in_a_cell": {"Mg": 22, "O": 66, "Si": 22}, "density_g_per_cm3": 2.81, "r²SCAN_permittivity_at_Γ_as_a_median_of_three_cells": {"static": 7.14, "optical": 2.53}, "gap_at_Γ_eV": {"r²SCAN": 4.49, "r²SCAN+rVV10": 4.39, "PBEsol": 3.8, "HSE06": 5.57, "DD-PBE0": 7.84}}, "definitions": "An energy of solution is that of moving one atom from its own crystal (fcc Ir, relaxed in each semilocal method on a dense mesh), or from the vacuum, to the lowest site found in a cell. Any electrons go to or from the middle of that method's gap. A real contact sets another Fermi level, and each eV higher adds the charge × 1 eV, so a negative energy needn't mean that the metal dissolves. A charge is the whole cell's, and needn't be the guest's oxidation state. Its images are corrected by Kumagai and Oba's scheme. Charges from −1 to +3 were tried. A learned potential relaxed over 100 starts in a cell, in its voids and its bonds, and at each charge r²SCAN relaxed the lowest few and some others. In cell 1 r²SCAN also started from low sites found there for Au, Pt, Mn and Rh. In cell 2 r²SCAN also started from low sites found there for Zn, Al and Mg. The guest replaces no atom, so a slow reaction with the film could end lower. A charge has values only if r²SCAN leaves no loose electron, hole or spin in the film in at least half of the cells, though the film's own bonds may take up or give a pair of electrons. A level under 0 or over the gap lies in a band. Two of the film's atoms count as bonded up to 0.33 Å over their covalent radii's sum, unless both are Si, Ge, B or P and they share two or more N, O or C neighbours. A bond is listed as broken or made only if their distance also changes by over 0.5 Å, and a metal's contacts with metals, Si or Ge aren't listed.", "stablest_charge_at_mid-gap": {"r²SCAN": "0", "r²SCAN+rVV10": "0", "PBEsol": "0", "HSE06": "+2", "DD-PBE0": "+2"}, "its_mean_energy_of_solution_eV": {"from_its_crystal": {"r²SCAN": 3.92, "r²SCAN+rVV10": 3.93, "PBEsol": 4.26}, "from_the_free_atom": {"r²SCAN": -3.18, "r²SCAN+rVV10": -3.65, "PBEsol": -4.12, "HSE06": -3.01, "DD-PBE0": -3.31}}, "references'_moments_μB": {"the_free_atom": 3.0}, "mean_charge_levels_over_the_valence_edge_eV": {"r²SCAN": {"+3/+2": 0.85, "+2/0": 2.05, "0/−1": 2.74}, "r²SCAN+rVV10": {"+3/+2": 0.86, "+2/0": 2.05, "0/−1": 2.73}, "PBEsol": {"+3/+2": 0.78, "+2/0": 1.79, "0/−1": 2.24}, "HSE06": {"+3/+2": 1.66, "+2/0": 2.99, "0/−1": 3.64}, "DD-PBE0": {"+3/+2": 2.94, "+2/0": 4.41, "0/−1": 5.14}}, "methods_agree_on": {"the_stablest_charge": false, "the_sign_from_its_crystal": true, "the_sign_from_the_free_atom": true}, "by_charge": {"−1": {"mean_from_its_crystal_eV": {"r²SCAN": 4.41, "r²SCAN+rVV10": 4.47, "PBEsol": 4.6}, "mean_from_the_free_atom_eV": {"r²SCAN": -2.69, "r²SCAN+rVV10": -3.11, "PBEsol": -3.77, "HSE06": -1.76, "DD-PBE0": -1.11}, "r²SCAN_lowest_sites": {"cell 1": {"from_its_crystal_eV": 4.57, "charge_correction_in_that_eV": 0.21, "film's_bonds_changed": {"broken": {"Mg–O": 4}, "made": {"Mg–O": 1}}, "neighbours_Å": "O 2.09, O 2.15, Mg 2.54, Mg 2.57, Mg 2.73", "guest's_Bader_charge_e": -0.94, "cell's_moment_μB": 0, "highest_filled_level": {"over_the_film's_valence_edge_eV": 3.23, "share_on_the_guest": 0.78}, "atoms_within_3.6_Å_of_the_guest_xyz": "O -1.59 -0.45 -1.29; O 1.74 0.57 1.12; Mg -1.19 2.17 0.60; Mg -0.04 -1.46 2.12; Mg 0.28 -0.52 -2.66; Mg 2.81 -0.31 -0.27; O 2.26 -0.52 -2.15; Si 1.67 2.09 1.76; Si -2.58 0.80 -1.76; O 0.17 2.64 1.95; O -2.38 2.17 -0.95; O 0.30 1.40 -3.24"}, "cell 2": {"from_its_crystal_eV": 4.25, "charge_correction_in_that_eV": 0.26, "film's_bonds_changed": {"broken": {"Mg–O": 1, "Si–O": 2}, "made": {"Mg–O": 4}}, "neighbours_Å": "O 1.98, O 2.13, Si 2.25, Si 2.25, Mg 3.10", "guest's_Bader_charge_e": -0.83, "cell's_moment_μB": 0, "highest_filled_level": {"over_the_film's_valence_edge_eV": 2.22, "share_on_the_guest": 0.6}, "lowest_empty_level": {"over_the_film's_valence_edge_eV": 4.82, "share_on_the_guest": 0.38}, "atoms_within_3.6_Å_of_the_guest_xyz": "O -1.03 -0.01 1.69; O 0.82 0.79 -1.80; Si -0.11 -2.25 0.09; Si 2.09 -0.01 0.84; O -1.83 0.68 -2.16; O 2.54 1.48 0.42; Si -0.44 1.31 -2.63; Si -1.21 1.42 2.35; Mg -2.11 -1.30 -1.85; O 2.97 -0.97 -0.11; O -1.54 -2.69 -0.58; Mg 2.78 0.68 -1.55; O -0.07 -2.82 1.64; O -0.04 2.56 2.11; O 2.32 -0.25 2.49; O 0.96 -3.25 -0.72"}}}, "0": {"mean_from_its_crystal_eV": {"r²SCAN": 3.92, "r²SCAN+rVV10": 3.93, "PBEsol": 4.26}, "mean_from_the_free_atom_eV": {"r²SCAN": -3.18, "r²SCAN+rVV10": -3.65, "PBEsol": -4.12, "HSE06": -2.61, "DD-PBE0": -2.33}, "r²SCAN_lowest_sites": {"cell 1": {"from_its_crystal_eV": 3.62, "film's_bonds_changed": {"broken": {"Mg–O": 5}, "made": {"Mg–O": 3}}, "neighbours_Å": "O 1.97, O 2.07, Mg 2.61, Mg 2.64, Mg 3.34", "guest's_Bader_charge_e": -0.29, "cell's_moment_μB": 1.0, "guest's_Hirshfeld_moment_μB": 0.83, "highest_filled_level": {"over_the_film's_valence_edge_eV": 2.09, "share_on_the_guest": 0.77}, "lowest_empty_level": {"over_the_film's_valence_edge_eV": 3.23, "share_on_the_guest": 0.76}, "atoms_within_3.6_Å_of_the_guest_xyz": "O -1.63 -0.49 -0.99; O 1.75 0.55 0.96; Mg -1.14 2.28 0.57; Mg 0.01 -1.53 2.15; Si -2.52 0.74 -1.70; Mg 3.10 -0.40 -0.20; Si 1.73 2.05 1.71; O 2.37 -0.58 -2.07; O 0.23 2.60 1.92; O -2.33 2.15 -0.96; Mg 0.62 -0.67 -3.22; O 0.42 1.30 -3.29"}, "cell 2": {"from_its_crystal_eV": 4.22, "film's_bonds_changed": {"broken": {"Mg–O": 7, "Si–O": 2}, "made": {"Mg–O": 7, "Si–O": 1}}, "neighbours_Å": "O 1.92, O 2.00, Si 2.27, O 2.63", "guest's_Bader_charge_e": -0.29, "cell's_moment_μB": 1.0, "guest's_Hirshfeld_moment_μB": 0.77, "highest_filled_level": {"over_the_film's_valence_edge_eV": 1.89, "share_on_the_guest": 0.66}, "lowest_empty_level": {"over_the_film's_valence_edge_eV": 3.42, "share_on_the_guest": 0.7}, "atoms_within_3.6_Å_of_the_guest_xyz": "O -0.23 0.18 1.89; O 0.14 -0.47 -1.93; Si -0.78 1.87 -1.01; O 0.61 -2.29 1.14; Mg -2.18 -0.30 1.48; Si 1.36 -1.52 -2.08; Mg 1.07 -1.09 2.60; Mg -0.73 2.07 2.12; O -2.08 1.35 -1.88; O 2.76 -0.86 -1.48; O 0.25 2.73 -1.85; O -1.34 3.07 0.19; O 1.07 -2.95 -1.30; Mg -1.30 -0.02 -3.24; O 1.01 3.07 1.32"}}}, "+1": {"mean_from_its_crystal_eV": {"r²SCAN": 4.17, "r²SCAN+rVV10": 4.12, "PBEsol": 4.84}, "mean_from_the_free_atom_eV": {"r²SCAN": -2.94, "r²SCAN+rVV10": -3.45, "PBEsol": -3.53, "HSE06": -2.65, "DD-PBE0": -2.76}, "r²SCAN_lowest_sites": {"cell 1": {"from_its_crystal_eV": 3.9, "charge_correction_in_that_eV": 0.18, "film's_bonds_changed": {"broken": {"Mg–O": 1}, "made": {"Mg–O": 2}}, "neighbours_Å": "O 1.93, O 1.99, Mg 3.22, Mg 3.33", "guest's_Bader_charge_e": 0.43, "cell's_moment_μB": 2.0, "guest's_Hirshfeld_moment_μB": 1.67, "highest_filled_level": {"over_the_film's_valence_edge_eV": 0.85, "share_on_the_guest": 0.87}, "lowest_empty_level": {"over_the_film's_valence_edge_eV": 2.31, "share_on_the_guest": 0.8}, "atoms_within_3.6_Å_of_the_guest_xyz": "O -1.62 -0.50 -0.93; O 1.73 0.56 0.81; Si -2.46 0.73 -1.74; Si 1.76 2.08 1.53; O 0.27 2.67 1.65; Mg 3.13 -0.46 -0.29; Mg -1.20 2.97 0.34; O 2.40 -0.58 -2.15; O -2.31 2.14 -1.02; Mg 0.63 -0.58 -3.22; O 0.86 -3.33 -0.55; O 1.09 -0.53 3.36"}, "cell 2": {"from_its_crystal_eV": 4.43, "charge_correction_in_that_eV": 0.1, "film's_bonds_changed": {"broken": {"Mg–O": 8}, "made": {"Mg–O": 6}}, "neighbours_Å": "O 1.94, O 2.08, Mg 3.26", "guest's_Bader_charge_e": 0.51, "cell's_moment_μB": 2.0, "guest's_Hirshfeld_moment_μB": 1.74, "highest_filled_level": {"over_the_film's_valence_edge_eV": 0.63, "share_on_the_guest": 0.77}, "lowest_empty_level": {"over_the_film's_valence_edge_eV": 1.92, "share_on_the_guest": 0.84}, "atoms_within_3.6_Å_of_the_guest_xyz": "O 0.26 -0.56 1.84; O -0.24 1.04 -1.78; Si -0.07 2.64 -1.18; Si -0.60 -1.88 2.31; O 1.38 2.80 -0.39; Mg 0.43 1.23 2.87; O -2.06 -1.79 1.62; Mg -1.49 -2.89 -0.10; O -0.35 -2.73 -1.74; O -1.85 -0.80 -2.63; Si -1.49 0.75 -2.92; O -1.40 3.04 -0.44; O 2.21 1.68 1.95; Si 2.66 2.11 0.47; O 0.01 -3.16 1.48; O 3.35 1.01 -0.51; O -1.26 2.46 2.21"}}}, "+2": {"mean_from_its_crystal_eV": {"r²SCAN": 4.3, "r²SCAN+rVV10": 4.23, "PBEsol": 4.47}, "mean_from_the_free_atom_eV": {"r²SCAN": -2.8, "r²SCAN+rVV10": -3.35, "PBEsol": -3.9, "HSE06": -3.01, "DD-PBE0": -3.31}, "r²SCAN_lowest_sites": {"cell 1": {"from_its_crystal_eV": 4.73, "charge_correction_in_that_eV": 0.7, "film's_bonds_changed": {"broken": {"Mg–O": 3}, "made": {"Mg–O": 4}}, "neighbours_Å": "O 2.01, O 2.07, O 2.08, O 2.15", "guest's_Bader_charge_e": 0.87, "cell's_moment_μB": 1.0, "guest's_Hirshfeld_moment_μB": 0.82, "highest_filled_level": {"over_the_film's_valence_edge_eV": 0.7, "share_on_the_guest": 0.75}, "lowest_empty_level": {"over_the_film's_valence_edge_eV": 1.82, "share_on_the_guest": 0.75}, "atoms_within_3.6_Å_of_the_guest_xyz": "O -1.65 0.81 -0.81; O 1.90 -0.45 0.71; O -0.71 -1.39 -1.37; O 0.53 1.57 1.36; Mg -1.13 2.34 0.60; Si 2.06 1.03 1.47; Si -1.99 -0.46 -1.84; O 0.75 0.34 -3.26; Mg 0.69 -1.63 -2.88"}, "cell 2": {"from_its_crystal_eV": 3.87, "charge_correction_in_that_eV": 0.44, "film's_bonds_changed": {"broken": {"Mg–O": 22, "Si–O": 1}, "made": {"Mg–O": 20, "Si–O": 1}}, "neighbours_Å": "O 1.98, O 1.98, O 2.11, O 2.18", "guest's_Bader_charge_e": 1.0, "cell's_moment_μB": 1.0, "guest's_Hirshfeld_moment_μB": 0.82, "highest_filled_level": {"over_the_film's_valence_edge_eV": 0.98, "share_on_the_guest": 0.65}, "lowest_empty_level": {"over_the_film's_valence_edge_eV": 2.08, "share_on_the_guest": 0.75}, "atoms_within_3.6_Å_of_the_guest_xyz": "O 0.54 1.20 1.47; O -0.47 -1.43 -1.29; O 0.33 1.47 -1.48; O -0.63 -1.75 1.14; Si -0.62 -2.68 -0.25; Mg -1.31 0.09 -2.43; Si 1.98 0.79 2.15; O 2.45 -0.77 1.85; O -2.65 1.67 -1.26; O 0.70 -0.64 -3.34; Mg -0.52 1.08 3.36"}}}, "+3": {"mean_from_its_crystal_eV": {"r²SCAN": 5.69, "r²SCAN+rVV10": 5.56, "PBEsol": 5.59}, "mean_from_the_free_atom_eV": {"r²SCAN": -1.41, "r²SCAN+rVV10": -2.02, "PBEsol": -2.78, "HSE06": -1.89, "DD-PBE0": -2.33}, "r²SCAN_lowest_sites": {"cell 1": {"from_its_crystal_eV": 6.17, "charge_correction_in_that_eV": 1.98, "film's_bonds_changed": {"broken": {"Mg–O": 7}, "made": {"Mg–O": 6}}, "neighbours_Å": "O 2.01, O 2.06, O 2.08, O 2.09, O 2.11, O 2.14", "guest's_Bader_charge_e": 1.44, "cell's_moment_μB": 0, "highest_filled_level": {"over_the_film's_valence_edge_eV": -0.51, "share_on_the_guest": 0.62}, "lowest_empty_level": {"over_the_film's_valence_edge_eV": 2.5, "share_on_the_guest": 0.59}, "atoms_within_3.6_Å_of_the_guest_xyz": "O 0.90 1.74 -0.42; O 1.68 -0.95 -0.72; O -0.35 -2.05 0.18; O -1.02 -0.11 -1.82; O -1.65 1.05 0.80; O 1.15 -0.09 1.81; Si 0.84 -2.36 -0.92; Mg 2.62 0.98 0.45; Si -0.17 -0.84 -3.01; Mg -0.35 0.40 3.08; Si 0.01 3.07 -0.65; Si -1.63 2.50 1.64; O 0.34 -2.35 -2.45; Si 2.40 -1.12 2.22; Si -1.64 -2.95 0.77; O -2.66 -1.91 1.40; Mg -3.36 0.01 1.24"}, "cell 2": {"from_its_crystal_eV": 5.21, "charge_correction_in_that_eV": 1.38, "film's_bonds_changed": {"broken": {"Mg–O": 23, "Si–O": 1}, "made": {"Mg–O": 20, "Si–O": 1}}, "neighbours_Å": "O 1.88, O 1.93, O 1.96, O 2.22", "guest's_Bader_charge_e": 1.44, "cell's_moment_μB": 2.0, "guest's_Hirshfeld_moment_μB": 1.39, "highest_filled_level": {"over_the_film's_valence_edge_eV": -0.6, "share_on_the_guest": 0.65}, "lowest_empty_level": {"over_the_film's_valence_edge_eV": 0.54, "share_on_the_guest": 0.65}, "atoms_within_3.6_Å_of_the_guest_xyz": "O 0.48 1.00 1.51; O -0.45 -1.44 -1.19; O 0.38 1.41 -1.31; O -0.66 -1.77 1.17; Si -0.65 -2.75 -0.18; Si 1.96 0.66 2.24; Mg -1.51 -0.43 -2.68; O 2.39 -0.89 1.93; O -2.71 1.58 -1.21; O 0.66 -0.78 -3.31; Si 1.22 2.52 -2.16"}}}}, "doubts": ["Some of these results are doubtful; see the notes after them."], "notes_on_the_results": {"doubts": ["At charge 0 in cell 2, the film ends 0.36 eV lower in r²SCAN once the guest is taken out again, and that gain isn't counted.", "At charge +1 in cell 2, the film ends 0.34 eV lower in r²SCAN once the guest is taken out again, and that gain isn't counted."]}, "run_times": ["the guest's starting places, by geometry alone, 2 runs: 11 s each on 4 vCPUs (Intel Xeon).", "relaxations with a learned potential, and not DFT, 20 runs (111 atoms): 5 to 41 s each on one shared H100.", "relaxations at each charge, in r²SCAN at the searches' cutoff, in our DFT code, 2 runs (111 atoms): 283 to 296 s each on one H100.", "relaxations at each charge, in r²SCAN at the searches' cutoff, in our DFT code, 12 runs (111 atoms): 551 to 3,251 s each on 4 vCPUs (AMD EPYC 9755).", "relaxations of the film with the guest taken out, in r²SCAN at the searches' cutoff, in our DFT code, 7 runs (110 atoms): 88 to 878 s each on 4 vCPUs (AMD EPYC 9755).", "single points in r²SCAN, with the search for lower states, in our DFT code, 7 runs (110 atoms): 51 to 198 s each on 8 vCPUs (AMD EPYC 9755).", "single points in r²SCAN, then r²SCAN+rVV10, then PBEsol, with the search for lower states, in our DFT code, 12 runs (110 to 111 atoms): 44 to 346 s each on 8 vCPUs (AMD EPYC, AMD EPYC 9755).", "single points in HSE06, then DD-PBE0, with the search for lower states, in our DFT code, 2 runs (110 atoms): 12 s each on one H200.", "single points in HSE06, then DD-PBE0, with the search for lower states, in our DFT code, 10 runs (111 atoms): 27 to 73 s each on one H100.", "the free atom in r²SCAN, in our DFT code (1 atoms): 272 s on 8 vCPUs (AMD EPYC).", "the free atom in r²SCAN+rVV10, in our DFT code (1 atoms): 353 s on 8 vCPUs (AMD EPYC).", "the free atom in PBEsol, in our DFT code (1 atoms): 389 s on 8 vCPUs (AMD EPYC).", "the free atom in HSE06, in our DFT code (1 atoms): 138 s on 8 vCPUs (AMD EPYC).", "the free atom in DD-PBE0, in our DFT code (1 atoms): 167 s on 8 vCPUs (Intel Xeon).", "the guest's own crystal, relaxed in r²SCAN, in our DFT code (1 atoms): 13 s on 8 vCPUs (AMD EPYC).", "the guest's own crystal, relaxed in r²SCAN+rVV10, in our DFT code (1 atoms): 15 s on 8 vCPUs (AMD EPYC).", "the guest's own crystal, relaxed in PBEsol, in our DFT code (1 atoms): 10 s on 8 vCPUs (AMD EPYC)."]}